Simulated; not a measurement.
{"formula": "PdGe", "space_group": "Pnma", "property": "relaxed structure and ground state", "method": {"name": "PBEsol", "program": "dft", "in_general": "The crystal is relaxed with density functional theory in a plane-wave PAW code, using PBEsol, a GGA functional, with spin. DFT starts from a learned potential's guess (PET-MAD or PET-OMat) where that lies near the starting structure, and from the starting structure too where the guess goes far. A few collinear magnetic orders are tried wherever a moment survives, and the relaxation keeps the starting symmetry unless such an order lowers it. All this is at 0 K, for perfectly ordered crystals, without zero-point energy, spin–orbit coupling, a Hubbard U or long-range dispersion forces."}, "structure": {"cell": {"a": 5.734, "b": 3.556, "c": 6.208}, "sites": [["Pd", "4c", 0.0053, 0.25, 0.189], ["Ge", "4c", 0.1843, 0.25, 0.5799]], "relaxed_in": "PBEsol", "starting_structure": "a measured one from the Crystallography Open Database", "before_relaxation": {"space_group": "Pnma", "cell": {"a": 5.782, "b": 3.481, "c": 6.259}, "sites": [["Pd", "4c", 0.005, 0.25, 0.188], ["Ge", "4c", 0.19, 0.25, 0.575]]}}, "values": {"volume_Å3_per_atom": 15.82, "density_g_per_cm3": 9.4, "formation_energy_eV_per_atom": -0.514, "band_gap_eV": 0.0, "magnetic_order": "none"}, "measured": ["Measured at an unlisted temperature: a = 5.782 Å, b = 3.481 Å and c = 6.259 Å (Zeitschrift für Metallkunde 41, 358, 1950; COD 1541126). The relaxed volume is 0.5% larger. In the measured cell, the relaxed fractional coordinates put every atom within 0.05 Å of its measured place."], "notes_on_the_results": {"notes": ["Relaxed PdGe: space group Pnma, 8 atoms in the primitive cell, 15.82 Å³ per atom, 9.40 g/cm³", "Neighbours: Pd has 6 Ge at 2.49 to 2.63 Å and 4 Pd (2 at 2.94 and 2 at 2.97 Å). Ge has 6 Pd at 2.49 to 2.63 Å and 2 Ge at 2.93 Å.", "Formation energy: −0.514 eV per atom, from fcc Pd (space group Fm-3m) and Ge (space group Fd-3m).", "Magnetism: no moments. No lower state came from starting with parallel spins.", "Band gap (PBEsol): none, so it is a metal. The density of states at the Fermi level, averaged over about 0.1 eV, is 0.26 per eV per atom."]}, "run_times": {"this_calculation": ["PBEsol single point, 5 runs (8 atoms): from 5 s (240 k-points, light settings) to 10 s (672 k-points) on 4 vCPUs (AMD EPYC), summing to 36 s.", "PBEsol relaxation (8 atoms, 320 k-points, 6 steps): 17 s on 4 vCPUs (AMD EPYC).", "PBEsol relaxation (8 atoms, 672 k-points, 5 steps): 11 s on 16 vCPUs (AMD EPYC).", "PBEsol single point with band energies (8 atoms, 360 k-points, bands at 305 k-points): 15 s on 4 vCPUs (AMD EPYC).", "Together these used 7.5 vCPU-minutes."]}}